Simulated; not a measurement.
{"formula": "TlCoZrSe3", "space_group": "P2_1/m", "property": "relaxed structure and formation energy", "method": {"name": "r²SCAN+rVV10", "program": "our DFT code"}, "notes": ["A learned potential took the relaxation's first steps, and DFT finished it. No distortion of lower symmetry was looked for, except any that an order of spins or orbitals brings, so the crystal may be unstable against one.", "The values with spin–orbit coupling rest on a further run, with no atom moved and the spins started along c. All the others leave it out. In our tests on six compounds, our DFT code and VASP differed by 0.01 eV per atom on average in the coupling's effect on the formation energy.", "The hull is built from a list of measured and predicted phases of these elements, in the same method. Most of those were relaxed by a learned potential and then loosely by DFT, which in a few left the potential's cell as it was.", "In our tests the cohesive energies of 22 transition metals missed by 0.4 eV per atom on average, and a compound carries its elements' errors in proportion.", "Without spin–orbit coupling, which lowers free atoms of Tl, Pb, Bi and Po, the cohesive energy is too high.", "A label such as Se1 counts that element's sites, in the structure's order.", "Our list of phases has no other structure of this formula, so none was compared.", "Its gap is called direct or indirect in the zone of the magnetic cell, which is twice as large as the crystal's primitive cell and folds its bands.", "r²SCAN's large moments can open a gap in a chalcogenide or pnictide of Fe, Co or Ni that is really a metal, as FeSe is, though a real gap may also be over twice as wide.", "r²SCAN+rVV10 can choose the wrong magnetic order, or give one to a crystal that really has none.", "r²SCAN puts the magnetic metals Cr, Fe and Co too low in energy beside many of their compounds, so this crystal's energy above the hull may be too high."], "values": {"formation_energy_eV_per_atom": -0.963, "energy_above_hull_meV_per_atom": 5, "cohesive_energy_eV_per_atom": 4.53, "band_gap_eV": 0.62, "gap_is_direct": false, "least_direct_gap_eV": 0.75, "density_g_per_cm3": 6.7, "volume_Å3_per_atom": 24.42, "magnetic_order": "antiferromagnetic", "kind_of_order_is_decided_in_this_method": true, "net_moment_μB_per_formula_unit": 0.0, "formation_energy_with_spin_orbit_eV_per_atom": -0.937, "band_gap_with_spin_orbit_eV": 0.61, "dimensions_of_bonding": 3, "is_polar": false, "nearest_neighbours_Å": {"Co–Se": 2.41, "Zr–Se": 2.62, "Tl–Se": 3.17}, "neighbours": {"Tl": "7 Se at 3.17 to 3.48 Å", "Co": "4 Se (1 at 2.41, 1 at 2.46 and 2 at 2.47 Å), 2 Co at 2.77 Å and 2 Zr at 3.00 Å [CoSe₄ tetrahedron, angles 101 to 114°]", "Zr": "6 Se at 2.62 to 2.78 Å and 2 Co at 3.00 Å [ZrSe₆ octahedron, angles 82 to 101°]", "Se1": "1 Co at 2.41 Å, 2 Zr at 2.69 Å and 3 Tl (2 at 3.31 and 1 at 3.48 Å)", "Se2": "3 Zr (2 at 2.73 and 1 at 2.78 Å) and 2 Tl at 3.17 Å", "Se3": "3 Co (1 at 2.46 and 2 at 2.47 Å), 1 Zr at 2.62 Å and 2 Tl at 3.39 Å"}, "shortest_distances_of_other_pairs_Å": {"Tl–Tl": 3.8, "Zr–Zr": 3.8, "Tl–Co": 3.94}, "lowest_mixture_of_other_formulas": [{"formula": "Tl2ZrSe3", "space_group": "P2_1/m", "share_of_atoms": 0.5, "formation_energy_eV_per_atom": -1.051, "structure_is_by_analogy": true}, {"formula": "ZrSe2", "space_group": "P-3m1", "share_of_atoms": 0.25, "formation_energy_eV_per_atom": -1.57, "structure_is_from": "the Materials Project"}, {"formula": "Co3Se4", "space_group": "Fd-3m", "share_of_atoms": 0.146, "formation_energy_eV_per_atom": -0.346, "structure_is_from": "the Materials Project"}, {"formula": "Co", "share_of_atoms": 0.104}], "energy_above_that_mixture_meV_per_atom": 5}, "structure": {"cell": {"a": 8.646, "b": 3.804, "c": 9.586, "beta": 111.7}, "sites": [["Tl", "2e", 0.2384, 0.25, 0.2554], ["Co", "2e", 0.0786, 0.25, 0.6079], ["Zr", "2e", 0.6969, 0.25, 0.1657], ["Se", "2e", 0.0984, 0.25, 0.8656], ["Se", "2e", 0.5376, 0.25, 0.8557], ["Se", "2e", 0.7786, 0.25, 0.458]], "relaxed_in": "r²SCAN+rVV10", "before_relaxation": {"source": "a calculated one from the Alexandria database", "space_group": "P2_1/m", "cell": {"a": 9.022, "b": 3.771, "c": 9.614, "beta": 113.43}, "sites": [["Tl", "2e", 0.2238, 0.25, 0.2374], ["Co", "2e", 0.0839, 0.25, 0.5965], ["Zr", "2e", 0.6937, 0.25, 0.1691], ["Se", "2e", 0.1064, 0.25, 0.8576], ["Se", "2e", 0.5364, 0.25, 0.852], ["Se", "2e", 0.7952, 0.25, 0.4723]]}}, "notes_on_the_results": {"notes": ["Through its 7 Se, Tl shares faces with 2 Tl, edges with 2 Tl, 3 Co and 4 Zr, and corners with 3 Co and 6 Zr. Through its 4 Se, Co shares edges with 3 Tl, 2 Co and 2 Zr, and corners with 3 Tl, 2 Co (Co–Se–Co 101°) and 1 Zr. Through its 6 Se, Zr shares edges with 4 Tl, 2 Co and 4 Zr, and corners with 6 Tl and 1 Co.", "The formation energy is relative to hcp Tl, ferromagnetic fcc Co (lower in r²SCAN+rVV10 than its usual form), ω-Zr (lower in r²SCAN+rVV10 than its usual form) and trigonal Se."], "on_the_method": {"known_error": "On compounds with a large volume per atom in our tests, it missed measured formation enthalpies by 0.06 eV per atom and volumes by 1.7% on average. Its competing phases and elements may have used any of our builds. Put on one zero, their energies agreed within 0.13 meV per atom in nine of ten, but about one magnetic run in fifty ended in another state."}}, "run_times": {"relaxation_and_ground_state": ["The learned potential PET-OMat, first guess at the structure, which DFT may not use (12 atoms): 9 s on 4 vCPUs (Intel Xeon).", "Our DFT code, r²SCAN+rVV10 single point, 2 runs (12 atoms): 17 s (36 k-points, spin-polarised) and 22 s (60 k-points, light settings) on 4 vCPUs.", "Our DFT code, r²SCAN+rVV10 single point, 13 runs (spin-polarised): from 7 s (12 atoms, 72 k-points, light settings) to 44 s (24 atoms, 36 k-points, light settings) on 16 vCPUs, summing to 4.8 min.", "Our DFT code, r²SCAN+rVV10 relaxation, 4 runs (spin-polarised): from 22 s (24 atoms, 60 k-points, 2 steps) to 71 s (24 atoms, 36 k-points, 7 steps) on 16 vCPUs, summing to 2.9 min.", "Our DFT code, r²SCAN+rVV10 single point with band energies, 4 runs (24 atoms, spin-polarised): from 25 s (20 k-points, bands at 14 k-points) to 99 s (60 k-points, bands at 102 k-points) on 16 vCPUs (Intel Xeon), summing to 4.3 min.", "Our DFT code, r²SCAN+rVV10+SOC single point with band energies (24 atoms, 20 k-points, bands at 14 k-points): 69 s on 16 vCPUs (Intel Xeon).", "Together these used 3.6 vCPU-hours."]}}